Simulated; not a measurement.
{"formula": "GaAs", "space_group": "F-43m", "property": "point defect", "of": {"defect": "Al on Ga's site"}, "method": {"name": "HSE06 supercell at one k-point, with the atoms relaxed from where r²SCAN left them after a search in PBEsol, and corrected for its size, with r²SCAN's changes of energy in a larger supercell of 128 atoms", "program": "VASP 6.6.1, with our DFT code for the band gap and the permittivities, and pydefect 0.10.1 for the correction", "known_error": "This sort of defect wasn't checked systematically, but donors' levels deeper than 0.1 eV were 0.3 eV from measured ones on average, and anion vacancies' 0.5 eV; those tests had no larger supercell and no relaxation in the hybrid. This method failed a later check on impurities of many sorts, though it would have passed without the cases in Ge. It missed 11 of 52 measured levels, and we allowed at most a fifth. With each missed one put at a band edge, it was off by 17% of the gap on average, and a guess of mid-gap by 24%. That leaves out 54 more, which it hadn't settled or hadn't been run for. Of the 33 in hosts other than Ge it missed 2, and was off by 9%, against that guess's 24%."}, "notes": ["An electron that might trap itself beside it wasn't sought. Only the nearest neighbours are listed, so longer bonds may be left out."], "structure": {"cell": {"a": 5.666}, "sites": [["Ga", "4a", 0, 0, 0], ["As", "4c", 0.25, 0.25, 0.25]], "relaxed_in": "r²SCAN", "starting_structure": "a measured one from the Crystallography Open Database"}, "values": {"host_band_gap_eV": 1.35, "stable_charges": [0], "transition_levels": []}, "ground_state": {"method": "r²SCAN", "program": "our DFT code", "energy_above_hull_meV_per_atom": 0, "magnetic_order": "none"}, "notes_on_the_results": {"notes": ["Charges from +2 to −2 were calculated, in a supercell of 54 atoms whose images lie 12.0 Å apart. There, at one mean-value k-point, away from Γ, VASP relaxed 14 defect structures with PBEsol, and then, with r²SCAN, the best at each charge that the defect held. A relaxation stops, often at its first step in the second functional, once it is predicted to gain under 4 meV more in the first or 8 meV in the second, and that gain is counted. One that runs out of steps may have up to 50 meV left. The size correction (after Kumagai and Oba) uses a static permittivity of 13.6.", "VASP then relaxed the perfect cell and one of the defect's structures in HSE06, on the same lattice. The perfect cell's atoms hardly moved. The valence-band top is the perfect cell's highest level, moved by r²SCAN's step from its k-point to the true top, and the gap of 1.4 eV is HSE06's by our DFT code.", "With r²SCAN, VASP also relaxed the states that are stable or nearly so in a larger supercell, of 128 atoms whose images lie 16.0 Å apart, and corrected them likewise. That changed their energies by −0.01 eV at 0. HSE06 wasn't run in that cell, and its energies at those charges are given the same changes.", "The defect is neutral at every Fermi level, with no level found in the gap. No positive state was found to be stable in the gap. No negative state was found to be stable in the gap.", "Counting from the valence-band top, the study from r²SCAN's energies, in the same gap, has no level in the gap.", "At a charge of 0, it has 4 As at 2.45 Å, where Ga had 4 As at 2.45 Å.", "The defect's own relaxation in HSE06 gained 0.00 eV at 0.", "The functionals r²SCAN, HSE06 and DD-RSH-CAM agree that this defect stays neutral, with no donor or acceptor level. These results aren't independent: each hybrid starts from r²SCAN's structures and spins and tries no other charge, and r²SCAN takes HSE06's band edges.", "Across a series of dopants on Ga's site in this crystal, r²SCAN, HSE06 and DD-RSH-CAM mostly agree on the trend of the levels that all three give as values. Among 19 dopants, 142 pairs of those levels have the same charges and lie at least 5% of the gap apart in some functional, and all three put 128 of these pairs in the same order. That leaves out any level that one of them doesn't settle, on which they may agree less. On whether a dopant can turn positive, negative, both or neither anywhere in the gap, they agree for 26 of the 29 whose stable charges all three give.", "The remaining notes are on the crystal's structure and ground state.", "At its size, the gap in r²SCAN is typically 20 to 40% too narrow, by our tests, and can be under half the real one."]}, "run_times": {"this_property": ["Our DFT code, r²SCAN single point (2 atoms, 6×6×6 k-mesh): 3 s on 4 vCPUs (AMD EPYC).", "Our DFT code, HSE06 single point with band energies (2 atoms, 7×7×7 k-mesh, bands at 1 k-point): 8 s on 16 vCPUs (AMD EPYC).", "Our DFT code, r²SCAN single point with band energies (2 atoms, 7×7×7 k-mesh, bands at 4 k-points): 4 s on 4 vCPUs (AMD EPYC).", "Our DFT code, r²SCAN DFPT Γ-point phonons, permittivity and Born charges with their ground state (2 atoms, 8×8×8 k-mesh, further k-points of its own for the field's response): 16 s on 4 vCPUs (Intel Xeon).", "pydefect, finite-size charge corrections, 11 runs: 2 s each on 4 vCPUs, summing to 22 s.", "Its runs, timed or not, include those on the perfect crystal, and the semilocal search for the defect's structures."]}}